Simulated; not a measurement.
{"formula": "In2SnO5", "space_group": "Cmcm", "property": "point defect", "of": {"defect": "interstitial Sn"}, "method": {"name": "r²SCAN supercell at one k-point, searched from several starting structures in PBEsol, corrected for its size, and set against HSE06's band edges", "program": "VASP 6.6.1, with our DFT code for the band edges and the permittivity, and pydefect 0.10.1 for the correction"}, "notes": ["Charges from +4 to 0 were calculated, in a supercell of 80 atoms whose images lie 10.5 Å apart. There, at one mean-value k-point, away from Γ, VASP relaxed 18 defect structures with PBEsol, and then, with r²SCAN, the best at each charge that the defect held. A relaxation stops, often at its first step in the second functional, once it is predicted to gain under 4 meV more in the first or 8 meV in the second, and that gain is counted. One that runs out of steps may have up to 50 meV left. The size correction (after Kumagai and Oba) uses a static permittivity of 8.4 to 12.8 by axis.", "The remaining notes are on the crystal's structure and ground state.", "The gap of an oxide of Zn, Cd, In or tetravalent Sn in r²SCAN is often half the real one."], "caution": "Some of these results are doubtful; see the notes after them.", "values": {"host_band_gap_eV": 2.92, "stable_charges": null, "transition_levels": [{"charges": "+4/+3", "above_valence_band_eV": null, "below_conduction_band_eV": null}, {"charges": "+3/+2", "above_valence_band_eV": null, "below_conduction_band_eV": null}, {"charges": "+2/+1", "above_valence_band_eV": 2.8, "below_conduction_band_eV": 0.12, "kind": "shallow donor"}, {"charges": "+1/0", "above_valence_band_eV": 2.89, "below_conduction_band_eV": 0.03, "kind": "shallow donor"}], "formation_energy_with_fermi_level_at_valence_band_top_eV": {"+4": -7.93, "+3": null, "+2": -3.94, "+1": -1.13, "0": 1.76}, "formation_energy_with_fermi_level_in_mid_gap_eV": null, "growth_for_these_energies": {"favours_the_defect": "most", "chemical_potentials_from_elements_at_0_K_eV": {"Sn": 0.0}, "in_equilibrium_with": ["the phases into which the crystal would decompose, in its place", "elemental Sn"]}, "opposite_growth": {"chemical_potentials_from_elements_at_0_K_eV": {"Sn": -3.41}, "in_equilibrium_with": ["the phases into which the crystal would decompose, in its place", "O₂ gas at 1000 K and 1 bar", "solid SnO₂ from the Materials Project"], "adds_to_formation_energy_eV": 3.41}, "unpaired_electrons": {"+4": 0, "+3": 1, "+2": 0}}, "structure": {"cell": {"a": 4.019, "b": 10.726, "c": 10.5}, "sites": [["Sn", "4c", 0, 0.182, 0.25], ["In", "8f", 0, 0.1379, 0.5668], ["O", "4c", 0, 0.7451, 0.25], ["O", "8f", 0, 0.0503, 0.1158], ["O", "8f", 0, 0.2995, 0.0866]], "relaxed_in": "r²SCAN", "starting_structure": "a guess, made by putting other elements into a known structure and scaling its cell"}, "ground_state": {"method": "r²SCAN", "program": "our DFT code", "energy_above_hull_meV_per_atom": 58, "magnetic_order": "none"}, "notes_on_the_results": {"notes": ["Aligned by the mean electrostatic potential, HSE06's valence-band top lies 0.70 eV below r²SCAN's, and its conduction-band bottom 0.23 eV above r²SCAN's, whose gap is 2.00 eV with the supercell's settings. These values leave out spin–orbit coupling, which hardly changes the ground state's gap. Unless it is said below, a deep level stays put while those edges move, so its depth changes by that edge's shift.", "The charges' crossing (+4/+2) lies 2.00 eV above the valence-band top. The level (+2/+1) is shallow: no deeper state of its electron was found by a search that began in PBEsol, and a hydrogen-like model with a calculated band mass of 0.24 free-electron masses binds it by roughly 0.12 eV. The level (+1/0) is shallow: no deeper state of its electron was found by a search that began in PBEsol, and a hydrogen-like model with a calculated band mass of 0.24 free-electron masses binds it by roughly 0.031 eV.", "At a charge of +2, it has 7 O at 2.31 to 2.79 Å. At a charge of +4, it has 6 O at 2.13 Å. At a charge of +3 the defect has the localised electron. 30% of its orbital is on one Sn, with 33% in all on five O nearby. The Sn's 6 bonds to O, of 2.13 Å, lengthen by between 0.12 and 0.15 Å.", "These energies put the crystal 58 meV per atom above its competing phases of other formulas, so it is taken as level with them, which narrows the chemical potentials' range or fixes them.", "The following capture's numbers are only for information, and aren't settled, since the energy of one of its two charges isn't. At a charge of +3 the defect can capture a hole from the valence-band top, which frees 1.88 eV. The atoms then move, by 1.8 amu^½ Å in mass-weighted distance, and give 1.06 eV to phonons, so the emission peaks at 0.82 eV. Of that relaxation, 0.31 eV is the correction for the cell's size, mostly for the ions' polarisation beyond it. The motion and its forces are only those within the cell. By the forces that set off that motion, the phonons' mean energy is 53 meV, and so the Huang–Rhys factor is 20. That makes the band 0.56 eV wide at half its height in the cold, and 0.64 eV at 300 K. The two states' parabolas cross 0.16 eV up, which is the classical barrier to capture without light. Any error in HSE06's gap passes into these energies.", "No run was made at a negative charge, since the search stops where PBEsol shows no level of the defect's own for more electrons, so such a state isn't ruled out.", "At a charge of +3 the electron is loosely trapped. In our tests such ones came out up to 1.1 eV deeper than in HSE06, so that charge's energy and levels aren't settled. That charge may be the lowest in mid-gap, so the energy there isn't settled.", "These numbers aren't settled, and are only for information. The charges that came out stable are +4, +3, +2, +1 and 0. With the Fermi level at the valence-band top, the formation energy came out at −6.05 eV at a charge of +3. A localised carrier's energy is from an orbital of the distorted cell without it, and moves with its band edge from r²SCAN to HSE06. Counted from the valence-band top, the runs put the level (+4/+3) at 1.88 eV and the level (+3/+2) at 2.11 eV. In mid-gap the formation energy came out at −2.09 eV.", "O₂ is taken as no richer than at 1000 K and 1 bar, and all else is at 0 K. With the Fermi level less than 1.98 eV above the valence-band top its energy is below zero, so it would form until it had pushed the Fermi level back. No growth is in equilibrium with so unstable a crystal. Its own atoms' chemical potentials are on average 0.06 eV higher than those that are used, and one element's may be many times that, which would shift the formation energies, but not the levels.", "The size correction reaches 3.8 eV, so the energy at a charge of +4 is less sure. Only its likeliest places were calculated, so a lower one may have been missed. Only the nearest neighbours are listed, so longer bonds may be left out. HSE06 often makes so wide a gap too narrow, by a few tenths of an eV or, in the widest, by over 2 eV, so levels may lie further from one edge or both than is given, and one just inside the true gap may be missed. The edges' error also passes into the formation energies of charged states, and of those with a shallow or localised carrier."], "on_the_method": {"known_error": "This sort of defect wasn't checked systematically, but donors' levels deeper than 0.1 eV were 0.4 eV from measured ones on average, and anion vacancies' 0.6 eV; formation energies were 0.5 eV off for Schottky and Frenkel pairs, nearly all in halides, and a like calculation of neutral oxygen vacancies was 0.8 eV off."}}, "run_times": {"this_property": ["Our DFT code, r²SCAN single point (16 atoms, 48 k-points): 8 s on 4 vCPUs (AMD EPYC).", "Our DFT code, HSE06 single point with band energies (16 atoms, 81 k-points, bands at 3 k-points): 2.0 min on 16 vCPUs (AMD EPYC).", "Our DFT code, r²SCAN single point with band energies (16 atoms, 96 k-points, bands at 4 k-points): 9 s on 4 vCPUs (AMD EPYC).", "Our DFT code, r²SCAN DFPT Γ-point phonons, permittivity and Born charges with their ground state (16 atoms, 80 k-points, further k-points of its own for the field's response): 72 s on 16 vCPUs (AMD EPYC).", "pydefect, finite-size charge corrections, 19 runs: 2 to 4 s each on 4 vCPUs (AMD EPYC), summing to 46 s.", "Its runs, timed or not, include those on the perfect crystal, and any on an element, but not those behind its hull of competing phases."]}}